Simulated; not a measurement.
{"formula": "Zn4MnSe5", "space_group": "Cm", "property": "band gap", "method": {"name": "HSE06, without phonons or spin–orbit coupling", "program": "dft", "known_error": "In our tests on eight chalcogenides of divalent manganese, HSE06 missed the measured gap by 0.3 eV on average, and was about 1 eV too narrow in the one oxide."}, "notes": ["Whether the gap is direct is judged in the zone of the magnetic cell, which is twice as large as the crystal's primitive cell and folds its bands.", "Excitations within a partly filled d shell can absorb light far below this gap.", "The remaining notes are on the crystal's structure and ground state.", "r²SCAN can choose the wrong magnetic order, or give one to a crystal that really has none."], "structure": {"cell": {"a": 13.385, "b": 4.019, "c": 9.894, "beta": 119.38}, "sites": [["Zn", "2a", 0, 0, 0], ["Zn", "2a", 0.1997, 0, 0.796], ["Zn", "2a", 0.4029, 0, 0.6061], ["Zn", "2a", 0.6043, 0, 0.4028], ["Mn", "2a", 0.8019, 0, 0.2009], ["Se", "2a", 0.0069, 0, 0.2525], ["Se", "2a", 0.1967, 0, 0.0423], ["Se", "2a", 0.4002, 0, 0.8525], ["Se", "2a", 0.6002, 0, 0.6486], ["Se", "2a", 0.8041, 0, 0.4582]], "relaxed_in": "r²SCAN", "starting_structure": "a calculated one from the Materials Project"}, "values": {"band_gap_eV": 2.53, "gap_type": "direct", "least_direct_gap_eV": 2.53}, "ground_state": {"method": "r²SCAN", "program": "dft", "energy_above_hull_meV_per_atom": 7, "band_gap_eV": 1.91, "magnetic_order": "antiferromagnetic"}, "run_times": {"this_property": ["HSE06 single point with band energies (20 atoms, 18 k-points, bands at 5 k-points, spin-polarised): 2.5 min on 16 vCPUs (AMD EPYC)."]}}